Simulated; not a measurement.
{"formula": "Y2ScAl", "space_group": "P4mm", "property": "orbital make-up of the electronic states", "method": {"name": "r²SCAN, with Löwdin's projections of the states", "program": "our DFT code", "known_error": "In our tests on 61 crystals, our DFT code and VASP agreed within 0.05 eV on a centre and 1 point on a share nine times in ten, but another choice of orbitals often changes a share by 10 to 60% of itself, and typically moves a centre by 0.1 eV, or by 0.3 for an early metal's d and 0.7 for a metal's p."}, "notes": ["Our DFT code projects the states on free atoms' orbitals, made orthogonal by Löwdin's method, and our own script averages over energy, so counts and shares are approximate.", "A shell's centre is the mean energy of the middle 80% of its filled states, over all its element's atoms, and its marks are the means around their 10% and 90% points. Its count includes its share of the bonds, so a formally empty shell has one too.", "Energies are from the Fermi level, and states are counted down to −17 eV. A shell may have gaps between its marks, so its centre is a mean and needn't be a level. Weight in a distant band can pull a mark far out, and the centre too.", "Densities of states are of both spins, and are converged to about 5%, except beside narrow peaks and in dips. Those at the Fermi level are averaged over about 0.1 eV, so beside a steep edge they take in its tail.", "The rest of the states lies in shells that aren't named, such as most elements' outer s, or in no orbital, as between the atoms. Most metals' empty p shells aren't projected on, so their neighbours' counts and shares take in part of that weight.", "The d shells of Y and Sc are wide enough to take in part of the neighbours' states, so their weight in the filled states and at the Fermi level can be too high.", "The remaining notes are on the crystal's structure and ground state.", "r²SCAN can give a metal moments that are too large, or that the real one lacks, and can choose the wrong order."], "caution": "The crystal's structure or ground state is in some doubt; see the notes after the results.", "structure": {"cell": {"a": 3.483, "c": 8.693}, "sites": [["Y", "1a", 0, 0, 0], ["Y", "1b", 0.5, 0.5, 0.3119], ["Sc", "1a", 0, 0, 0.5846], ["Al", "1b", 0.5, 0.5, 0.7747]], "relaxed_in": "r²SCAN", "starting_structure": "a calculated one from the Alexandria database"}, "values": {"filled_shells": {"Y 4d": {"electrons_per_atom": 2.1, "centre_eV": -1.17, "lower_mark_eV": -3.0, "upper_mark_eV": -0.3}, "Sc 3d": {"electrons_per_atom": 1.8, "centre_eV": -1.24, "lower_mark_eV": -3.4, "upper_mark_eV": -0.3}, "Al 3p": {"electrons_per_atom": 2.4, "centre_eV": -2.1, "lower_mark_eV": -4.7, "upper_mark_eV": -0.6}}, "states_at_the_fermi_level_per_eV_per_atom": 0.72, "mean_states_per_eV_per_atom_in_ranges_from_the_fermi_level": {"−1.5 to 0 eV": 0.92, "−0.3 to 0 eV": 0.73, "0 to 0.3 eV": 0.72, "0 to 1.5 eV": 1.21}, "shares_at_the_fermi_level_percent": {"Y 4d": 56, "Sc 3d": 23, "Al 3p": 10, "the rest": 12}, "states_at_the_fermi_level_per_eV_per_atom_of_its_element": {"Y 4d": 0.8, "Sc 3d": 0.66, "Al 3p": 0.28}}, "ground_state": {"method": "r²SCAN", "program": "our DFT code", "energy_above_hull_meV_per_atom": 66, "magnetic_order": "antiferromagnetic"}, "notes_on_the_results": {"notes": ["Within 1.5 eV of the Fermi level the density of states, per eV and atom and averaged over about 0.1 eV, is highest (1.65) at +1.45 eV. Within 1.5 eV of the Fermi level it is lowest (0.69) at −0.05 eV.", "The remaining notes are on the crystal's structure and ground state.", "Another structure of this formula, one from Alexandria in space group Imm2, lies 24 meV per atom below the crystal."]}, "run_times": {"this_property": ["Our DFT code, r²SCAN single point with density of states (8 atoms, 980 k-points, 1,520-point k-mesh for the density of states, spin-polarised): 4.7 min on 16 vCPUs (Intel Xeon)."]}}